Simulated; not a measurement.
{"molecule": "Ni(C2Me2)(CO)2", "what": "How (2-butyne)dicarbonylnickel ionises, takes up an electron and breaks into ions, in the gas", "formula": "C6H6NiO2", "ligands": {"C2Me2": "2-butyne", "CO": "carbonyl"}, "about": "Each species is calculated as one molecule in vacuum, in its lowest form found. Molecules are chosen to fill series, and some have never been made.", "series": ["The ions of Ni(CO)2L (L neutral), in the gas", "Ions by the loss of L from Ni(CO)2L (L neutral), in the gas", "Ions by the loss of CO from Ni(CO)2L (L neutral), in the gas"], "method": {"program": "PySCF 2.15.1, with density fitting. Our own code converges most of its orbitals, by direct minimisation, moves the atoms, and does some of its sums in a faster order.", "structures": "Relaxed in ωB97X-D3(BJ) and def2-TZVP (def2-SVP on C and H past 12 atoms), with core potentials beyond Kr, and with diffuse s and p functions for an anion. Differences of its forces gave the harmonic vibrations. Hirshfeld's charges and spins rest on spherical, spin-restricted Hartree–Fock atoms in their ground configurations, with fractional fillings.", "search": "A neutral's shapes, conformers and spins were searched with the learned potential OrbMol-v2, and then with DFT. Each ion was relaxed in its likely spins, first in def2-SVP, from the neutral's structure, from forms that the potential proposed and, with up to 8 atoms, from stretched and bent ones. It's the lowest form that any start reached, even if its bonds changed. Other isomers weren't searched for, and may lie lower.", "energies": "Differences of single points on those structures, with all electrons and scalar relativity (X2C), in x2c-TZVPPall with diffuse s, p and d functions (on H, x2c-TZVPall with a diffuse s). Each electronic state is the lowest found in ωB97X-D3(BJ), and the other methods start from it. Open shells are unrestricted, and so is a singlet where that was found to lower it. The main method is ωB97M-V, whose VV10 term is added after convergence, and B2GP-PLYP is a double hybrid. Each species has the spin that is lowest in ωB97M-V, unless all three other functionals put another lower. PBE0, and r²SCAN more so, tend to spread a hole or an extra electron too widely, which makes such ions too stable. An anion counts only if it holds its electron, in ωB97M-V and at its own structure, since the energy of one that doesn't depends on the basis.", "shared_terms": "Every method's value includes the same spin–orbit shift, from two-component X2C with Boettger's screening, in a split-valence basis, with 30% exact and 70% non-collinear Slater exchange, whose spin part is scaled where a transition metal's spin would otherwise change. In tests that scaling itself lowered a state by up to 0.14 eV (2% of an ionisation energy), and which states had it isn't recorded. The shift can also miss much of a degenerate level's lowering, which matters most in small radicals of heavy metals. Adiabatic values and thresholds are for 0 K, with the same unscaled zero-point energies. Vertical ones have none. An affinity is positive where the anion lies below the neutral.", "neutrals_whose_search_was_refined_in_PBE0-D3(BJ)_in_dft": ["Ni(C2Me2)(CO)2", "Ni(CO)2", "MeC≡CMe", "CO"]}, "checks_against_measurements": ["On 24 measured vertical ionisation energies of transition metals' compounds (d⁰ and d¹⁰ halides and oxides, metallocenes and two carbonyls), ωB97M-V is off by a mean of 0.22 eV (2.3%), which passes the limit of 5% that was set beforehand, as do its trends. It had no case like this one, so this counts as unchecked.", "On 23 measured adiabatic ionisation energies of transition metals' compounds (small oxides, carbonyls, Cp compounds and three monofluorides), ωB97M-V is off by a mean of 0.22 eV (2.9%), which passes the limit of 5% that was set beforehand, as do its trends. It had no case like this one, so this counts as unchecked.", "On 36 measured adiabatic electron affinities of transition metals' compounds (mostly oxides and carbonyls, with only two halides), ωB97M-V is off by a mean of 0.20 eV (9.8%), which passes the limit of 12% that was set beforehand, as do its trends. It had no case like this one, so this counts as unchecked.", "On 14 measured vertical detachment energies (two thirds of them of metal halides' closed-shell anions), ωB97M-V is off by a mean of 0.13 eV (2.7%), but that is too few to judge. It gave no value for 1 more. Its mean signed error is -2.0%, and its largest is 0.22 eV. Its differences between related molecules are 17% off, and 5 of the 5 that are clearly not zero have the right sign. The other methods' mean errors are PBE0-D3(BJ) 11.1% on 14, r²SCAN-D4 15.0% on 14, B2GP-PLYP-D3(BJ) 5.4% on 14, CCSD(T) 1.2% on 14.", "On 16 measured thresholds of dissociative ionisation (of halomethanes, three hydrides and three carbonyls), ωB97M-V is off by a mean of 0.25 eV (2.1%), which passes the limit of 3% that was set beforehand, as do its trends. It had no case like this one, so this counts as unchecked.", "Vertical affinities and the other thresholds have no check of their own."], "check_of_the_search": "120 of these molecules, of up to 25 atoms, were drawn at random and calculated again from other starts, with twice the search. Of 63 main-group ones, 59 kept their ionisation energies and adiabatic affinity within 0.05 eV (about 0.5% of an ionisation energy), and in 1 a value changed by over 0.2 eV or only one search found the ion. Of 57 with a transition metal, 54 kept their ionisation energies and adiabatic affinity within 0.05 eV (about 0.5% of an ionisation energy), and in none a value changed by over 0.2 eV or only one search found the ion.", "check_in_a_second_code": "Psi4 1.11 repeated ωB97M-V's single points for 56 small molecules drawn at random, from its own first guess and with no search for the electronic state. Of 99 adiabatic ionisation energies and affinities, 88 agree within 0.02 eV (about 0.2% of an ionisation energy, or 1% of an affinity), and 9 differ by over 0.1 eV. In 8 of those Psi4's total energies are the higher, as they would be if it stopped in a higher state. The median difference is 0.3 meV. ", "doubts": ["Some of these results are doubtful; see the notes after them."], "ionisation": {"vertical_ionisation_energy": {"eV": {"ωB97M-V": 7.65, "PBE0-D3(BJ)": 7.74, "r²SCAN-D4": 7.98, "B2GP-PLYP-D3(BJ)": 9.24}, "agreement": "They agree on its sign, and span 1.59 eV (21% of ωB97M-V's).", "of_which_eV": {"spin–orbit": -0.02}}, "adiabatic_ionisation_energy": {"eV": {"ωB97M-V": 6.99, "PBE0-D3(BJ)": 7.22, "r²SCAN-D4": 7.89, "B2GP-PLYP-D3(BJ)": 8.76}, "agreement": "They agree on its sign, and span 1.77 eV (25% of ωB97M-V's).", "of_which_eV": {"zero-point": -0.07, "spin–orbit": 0.0}}, "the_ion's_relaxation_from_the_neutral's_structure_in_ωB97M-V_eV": -0.61, "the_orbital_that_is_emptied_in_ωB97M-V": {"percent_on": {"Ni 3d": 78, "C 2p": 16}, "rms_radius_Å": 1.2, "without_that_electron_it_is_a": "doublet"}}, "attachment": {"adiabatic_electron_affinity": {"eV": {"ωB97M-V": -0.09, "PBE0-D3(BJ)": 0.15, "r²SCAN-D4": 0.27, "B2GP-PLYP-D3(BJ)": -0.26}, "agreement": "They disagree on its sign, and span 0.53 eV (589% of ωB97M-V's).", "of_which_eV": {"zero-point": 0.07, "spin–orbit": 0.0}}, "anion's_vertical_detachment_energy": {"eV": {"ωB97M-V": 0.06, "PBE0-D3(BJ)": 0.27, "r²SCAN-D4": 0.33, "B2GP-PLYP-D3(BJ)": -0.18}, "agreement": "They disagree on its sign, and span 0.51 eV (850% of ωB97M-V's).", "of_which_eV": {"spin–orbit": 0.0}}, "the_extra_electron's_orbital_in_the_relaxed_anion_in_ωB97M-V": {"percent_on": {"C 2p": 60, "O 2p": 19, "Ni 3d": 7, "beyond the free atoms' filled and partly filled shells": 12}, "rms_radius_Å": 2.3, "without_that_electron_it_is_a": "singlet"}, "notes": ["At the neutral's structure, Ni(C2Me2)(CO)2⁻ isn't bound in these calculations, so no vertical affinity is given.", "In ωB97M-V the anion lies above the neutral and a free electron, so it's at best metastable."]}, "breaking": {"a_threshold_is": "The least energy that an electron has to bring, for two parts at rest in their lowest forms. An ion can appear later than that, since no barrier or rate of breaking is calculated, and attachment happens only at the molecule's resonances, which aren't calculated either. A negative threshold means that the step gives out energy. To break a bond into neutrals or an ion pair, an electron usually has to excite the molecule first, which can take several eV more than the energy given. Only the breaks that are listed were calculated, and another, such as one within a ligand or the loss of H2 or HX, may need less.", "breaks": [{"parts": [{"species": "Ni(CO)2", "name": "dicarbonylnickel", "spins": {"Ni(CO)2": "singlet", "Ni(CO)2⁺": "doublet", "Ni(CO)2⁻": "doublet"}, "in_ωB97M-V_eV": {"adiabatic ionisation energy": 7.22, "adiabatic electron affinity": 0.46}}, {"species": "MeC≡CMe", "name": "2-butyne", "spins": {"MeC≡CMe": "singlet", "MeC≡CMe⁺": "doublet"}, "in_ωB97M-V_eV": {"adiabatic ionisation energy": 9.22}, "notes": ["No form of MeC≡CMe⁻ was found that holds its electron and lies less than 1 eV above MeC≡CMe, in ωB97X-D3(BJ) and without zero-point energy."]}], "thresholds": [{"bond dissociation energy at 0 K": "Ni(C2Me2)(CO)2 → Ni(CO)2 + MeC≡CMe", "eV": {"ωB97M-V": 1.49, "PBE0-D3(BJ)": 1.61, "r²SCAN-D4": 1.84, "B2GP-PLYP-D3(BJ)": 1.69}, "agreement": "They agree on its sign, and span 0.35 eV (23% of ωB97M-V's).", "of_which_eV": {"zero-point": -0.07, "spin–orbit": 0.0}}, {"dissociative ionisation": "e⁻ + Ni(C2Me2)(CO)2 → Ni(CO)2⁺ + MeC≡CMe + 2 e⁻", "eV": {"ωB97M-V": 8.71, "PBE0-D3(BJ)": 9.11, "r²SCAN-D4": 10.15, "B2GP-PLYP-D3(BJ)": 10.68}, "agreement": "They agree on its sign, and span 1.97 eV (23% of ωB97M-V's).", "of_which_eV": {"zero-point": -0.07, "spin–orbit": -0.01}, "dissociation_energy_of_Ni(C2Me2)(CO)2⁺_into_these_in_ωB97M-V_eV": 1.71}, {"dissociative ionisation": "e⁻ + Ni(C2Me2)(CO)2 → Ni(CO)2 + MeC≡CMe⁺ + 2 e⁻", "eV": {"ωB97M-V": 10.71, "PBE0-D3(BJ)": 10.72, "r²SCAN-D4": 10.83, "B2GP-PLYP-D3(BJ)": 11.05}, "agreement": "They agree on its sign, and span 0.34 eV (3% of ωB97M-V's).", "of_which_eV": {"zero-point": -0.18, "spin–orbit": 0.0}, "dissociation_energy_of_Ni(C2Me2)(CO)2⁺_into_these_in_ωB97M-V_eV": 3.72}, {"dissociative attachment": "e⁻ + Ni(C2Me2)(CO)2 → Ni(CO)2⁻ + MeC≡CMe", "eV": {"ωB97M-V": 1.02, "PBE0-D3(BJ)": 0.94, "r²SCAN-D4": 1.06, "B2GP-PLYP-D3(BJ)": 2.99}, "agreement": "They agree on its sign, and span 2.05 eV (201% of ωB97M-V's).", "of_which_eV": {"zero-point": -0.1, "spin–orbit": 0.0}, "dissociation_energy_of_Ni(C2Me2)(CO)2⁻_into_these_in_ωB97M-V_eV": 0.93}, {"ion pair": "e⁻ + Ni(C2Me2)(CO)2 → Ni(CO)2⁻ + MeC≡CMe⁺ + e⁻", "eV": {"ωB97M-V": 10.24, "PBE0-D3(BJ)": 10.05, "r²SCAN-D4": 10.05, "B2GP-PLYP-D3(BJ)": 12.35}, "agreement": "They agree on its sign, and span 2.30 eV (22% of ωB97M-V's).", "of_which_eV": {"zero-point": -0.2, "spin–orbit": 0.0}}]}, {"parts": [{"species": "Ni(C2Me2)(CO)", "name": "(2-butyne)(carbonyl)nickel", "spins": {"Ni(C2Me2)(CO)": "singlet", "Ni(C2Me2)(CO)⁺": "doublet", "Ni(C2Me2)(CO)⁻": "doublet"}, "in_ωB97M-V_eV": {"adiabatic ionisation energy": 6.41, "adiabatic electron affinity": 0.42}}, {"species": "CO", "name": "carbon monoxide", "spins": {"CO": "singlet", "CO⁺": "doublet"}, "in_ωB97M-V_eV": {"adiabatic ionisation energy": 14.21}, "notes": ["No form of CO⁻ was found that holds its electron and lies less than 1 eV above CO, in ωB97X-D3(BJ) and without zero-point energy."]}], "thresholds": [{"bond dissociation energy at 0 K": "Ni(C2Me2)(CO)2 → Ni(C2Me2)(CO) + CO", "eV": {"ωB97M-V": 1.51, "PBE0-D3(BJ)": 1.71, "r²SCAN-D4": 1.96, "B2GP-PLYP-D3(BJ)": 1.83}, "agreement": "They agree on its sign, and span 0.45 eV (30% of ωB97M-V's).", "of_which_eV": {"zero-point": -0.1, "spin–orbit": 0.0}}, {"dissociative ionisation": "e⁻ + Ni(C2Me2)(CO)2 → Ni(C2Me2)(CO)⁺ + CO + 2 e⁻", "eV": {"ωB97M-V": 7.92, "PBE0-D3(BJ)": 8.29, "r²SCAN-D4": 9.23, "B2GP-PLYP-D3(BJ)": 9.84}, "agreement": "They agree on its sign, and span 1.92 eV (24% of ωB97M-V's).", "of_which_eV": {"zero-point": -0.12, "spin–orbit": -0.02}, "dissociation_energy_of_Ni(C2Me2)(CO)2⁺_into_these_in_ωB97M-V_eV": 0.93}, {"dissociative ionisation": "e⁻ + Ni(C2Me2)(CO)2 → Ni(C2Me2)(CO) + CO⁺ + 2 e⁻", "eV": {"ωB97M-V": 15.73, "PBE0-D3(BJ)": 15.69, "r²SCAN-D4": 15.79, "B2GP-PLYP-D3(BJ)": 15.85}, "agreement": "They agree on its sign, and span 0.16 eV (1% of ωB97M-V's).", "of_which_eV": {"zero-point": -0.1, "spin–orbit": 0.0}, "dissociation_energy_of_Ni(C2Me2)(CO)2⁺_into_these_in_ωB97M-V_eV": 8.74}, {"dissociative attachment": "e⁻ + Ni(C2Me2)(CO)2 → Ni(C2Me2)(CO)⁻ + CO", "eV": {"ωB97M-V": 1.09, "PBE0-D3(BJ)": 1.14, "r²SCAN-D4": 1.22, "B2GP-PLYP-D3(BJ)": 2.31}, "agreement": "They agree on its sign, and span 1.22 eV (112% of ωB97M-V's).", "of_which_eV": {"zero-point": -0.14, "spin–orbit": 0.0}, "dissociation_energy_of_Ni(C2Me2)(CO)2⁻_into_these_in_ωB97M-V_eV": 1.0}, {"ion pair": "e⁻ + Ni(C2Me2)(CO)2 → Ni(C2Me2)(CO)⁻ + CO⁺ + e⁻", "eV": {"ωB97M-V": 15.31, "PBE0-D3(BJ)": 15.12, "r²SCAN-D4": 15.05, "B2GP-PLYP-D3(BJ)": 16.34}, "agreement": "They agree on its sign, and span 1.29 eV (8% of ωB97M-V's).", "of_which_eV": {"zero-point": -0.14, "spin–orbit": 0.0}}]}], "notes": ["In ωB97M-V the lowest dissociative ionisation here is e⁻ + Ni(C2Me2)(CO)2 → Ni(C2Me2)(CO)⁺ + CO + 2 e⁻, at 7.92 eV. It's the lowest in the other methods too.", "In ωB97M-V the lowest dissociative attachment here is e⁻ + Ni(C2Me2)(CO)2 → Ni(CO)2⁻ + MeC≡CMe, at 1.02 eV. Another is lower in B2GP-PLYP-D3(BJ)."]}, "structures": [{"species": "Ni(C2Me2)(CO)2", "spin": "singlet", "in_ωB97X-D3(BJ)": {"parts": [{"part": "Ni", "count": 1, "Hirshfeld_charge_e": -0.01}, {"part": "C2Me2", "count": 1, "distances_Å": {"Ni–C": [1.928, 1.928]}, "Hirshfeld_charge_e": -0.01}, {"part": "CO", "count": 2, "distances_Å": {"Ni–C": 1.797}, "Hirshfeld_charge_e": 0.0}], "angles_degrees": {"C–Ni–C": [113], "C–Ni–C2Me2": [123, 124]}, "zero_point_energy_eV": 2.808, "atoms_Å": "Ni 0.000 0.000 0.000; C -2.713 0.832 -1.372; C -1.686 0.884 -0.303; C -1.194 1.293 0.788; C -1.179 2.109 2.027; H -2.279 1.116 -2.343; H -3.114 -0.188 -1.478; H -3.549 1.514 -1.152; H -1.131 1.464 2.917; H -0.296 2.766 2.050; H -2.082 2.736 2.099; C 1.369 -0.108 1.159; O 2.225 -0.158 1.909; C 0.189 -1.077 -1.426; O 0.280 -1.751 -2.340"}}, {"species": "Ni(C2Me2)(CO)2⁺", "spin": "doublet", "⟨S²⟩_in_ωB97M-V": 0.76, "starts_relaxed": {"by the learned potential": 22, "by DFT": 3}, "in_ωB97X-D3(BJ)": {"parts": [{"part": "Ni", "count": 1, "Hirshfeld_charge_e": 0.2, "Hirshfeld_spin": 0.9}, {"part": "C2Me2", "count": 1, "distances_Å": {"Ni–C": [2.11, 2.11]}, "Hirshfeld_charge_e": 0.38, "Hirshfeld_spin": 0.06}, {"part": "CO", "count": 2, "distances_Å": {"Ni–C": 1.95}, "Hirshfeld_charge_e": 0.21, "Hirshfeld_spin": 0.02}], "angles_degrees": {"C–Ni–C": [102], "C–Ni–C2Me2": [129]}, "zero_point_energy_eV": 2.743, "atoms_Å": "Ni 0.000 0.000 0.000; C -2.865 -0.236 -1.056; C -2.063 0.443 -0.020; C -1.565 1.095 0.898; C -1.192 1.958 2.034; H -2.544 0.062 -2.064; H -2.794 -1.329 -0.964; H -3.919 0.055 -0.928; H -0.737 1.374 2.847; H -0.491 2.746 1.722; H -2.103 2.438 2.422; C 0.852 -1.617 0.682; O 1.308 -2.554 1.096; C 1.348 0.686 -1.231; O 2.098 1.111 -1.949"}}, {"species": "Ni(C2Me2)(CO)2⁻", "spin": "doublet", "⟨S²⟩_in_ωB97M-V": 0.77, "starts_relaxed": {"by the learned potential": 22, "by DFT": 2}, "in_ωB97X-D3(BJ)": {"parts": [{"part": "Ni", "count": 1, "Hirshfeld_charge_e": -0.13, "Hirshfeld_spin": 0.19}, {"part": "C2Me2", "count": 1, "distances_Å": {"Ni–C": [1.933, 1.934]}, "Hirshfeld_charge_e": -0.28, "Hirshfeld_spin": 0.09}, {"part": "CO", "count": 2, "distances_Å": {"Ni–C": 1.778}, "Hirshfeld_charge_e": -0.29, "Hirshfeld_spin": 0.36}], "angles_degrees": {"C–Ni–C": [112], "C–Ni–C2Me2": [124]}, "zero_point_energy_eV": 2.741, "atoms_Å": "Ni 0.000 0.000 0.000; C -2.783 0.849 -1.307; C -1.698 0.875 -0.296; C -1.173 1.331 0.769; C -1.202 2.212 1.963; H -2.382 1.064 -2.312; H -3.240 -0.154 -1.359; H -3.581 1.583 -1.088; H -1.099 1.616 2.886; H -0.352 2.914 1.946; H -2.137 2.799 2.031; C 1.254 -0.275 1.230; O 2.105 -0.371 2.030; C 0.299 -0.928 -1.488; O 0.417 -1.590 -2.448"}}], "notes_on_the_results": {"doubts": ["ωB97M-V lies 0.41 eV outside the other functionals' range for e⁻ + Ni(C2Me2)(CO)2 → Ni(CO)2⁺ + MeC≡CMe + 2 e⁻ (and over 0.3 eV for 1 more threshold), so the main value is unsure. In smaller compounds of transition metals where it did so, CCSD(T) usually lay towards the others.", "The double hybrid lies 2.10 eV outside the other functionals' range for e⁻ + Ni(C2Me2)(CO)2 → Ni(CO)2⁻ + MeC≡CMe⁺ + e⁻ (and over 0.6 eV for the adiabatic ionisation energy, the vertical ionisation energy and 4 more thresholds). Either side may be wrong, as where one determinant describes a species badly.", "In the reference determinant of B2GP-PLYP-D3(BJ), Ni(CO)2⁻ is a mixture of spins (⟨S²⟩ is 1.35, against 0.75 for a pure doublet), which makes B2GP-PLYP-D3(BJ) less sure.", "In B2GP-PLYP-D3(BJ), Ni(C2Me2)(CO)⁺ slid away from the electronic state that it started in.", "In the reference determinant of B2GP-PLYP-D3(BJ), Ni(C2Me2)(CO)⁻ is a mixture of spins (⟨S²⟩ is 0.93, against 0.75 for a pure doublet), which makes B2GP-PLYP-D3(BJ) less sure.", "Ni(C2Me2)(CO)2⁻ holds its electron so weakly that more diffuse functions might bind it markedly more."]}, "run_times": ["ωB97X-D3(BJ) relaxations of a neutral species, with its vibrations, and its single points in four functionals and with spin–orbit coupling, and its ions at that structure, its Hartree–Fock orbitals and its dipole in small fields, in PySCF, 2 runs (13 to 15 atoms): 710 to 957 s each on 8 vCPUs (AMD EPYC).", "search over the ions' shapes, conformers and spins, with the learned potential OrbMol-v2, 4 runs (5 to 15 atoms): 16 to 85 s each on 4 vCPUs (AMD EPYC).", "ωB97X-D3(BJ) relaxations of a cation, with its vibrations, and its single points in four functionals and with spin–orbit coupling, in PySCF, 2 runs (13 to 15 atoms): 818 to 1,321 s each on 8 vCPUs (AMD EPYC).", "ωB97X-D3(BJ) relaxations of an anion, with its vibrations, and its single points in four functionals and with spin–orbit coupling, in PySCF, 2 runs (13 to 15 atoms): 795 to 1,957 s each on 8 vCPUs (AMD EPYC).", "ωB97X-D3(BJ) relaxations of a neutral species, with its vibrations, and its single points in four functionals and with spin–orbit coupling, and its ions at that structure, its Hartree–Fock orbitals and its dipole in small fields, in PySCF, 3 runs (2 to 10 atoms): 21 to 325 s each on 4 vCPUs (AMD EPYC).", "ωB97X-D3(BJ) relaxations of a cation, with its vibrations, and its single points in four functionals and with spin–orbit coupling, in PySCF, 3 runs (2 to 10 atoms): 26 to 349 s each on 4 vCPUs (AMD EPYC).", "ωB97X-D3(BJ) relaxations of an anion, with its vibrations, and its single points in four functionals and with spin–orbit coupling, in PySCF (5 atoms): 874 s on 4 vCPUs (AMD EPYC).", "ωB97X-D3(BJ) relaxations of an anion, in PySCF, 2 runs (2 to 10 atoms): 14 to 78 s each on 4 vCPUs (AMD EPYC).", "search over shapes, conformers and spins, with the learned potential OrbMol-v2 (13 atoms): 39 s on 4 vCPUs (AMD EPYC)."]}